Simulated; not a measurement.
{"material": "amorphous Si₈₉Sc₁₁ oxide", "family": "silicate, aluminate and oxynitride glasses", "design": {"Al": 0, "Mg": 0, "Sr": 0, "La": 0, "Y": 0, "Sc": 11, "Ta": 0, "Ti": 0, "nitrogen": 0}, "nominal_atomic_percent": {"Si": 30.22, "Sc": 3.73, "O": 66.04}, "method": "A learned potential (a NEP fitted to r²SCAN) cooled 16 melts of about 399 atoms from 4112 K at 7 K/ps in LAMMPS. Anions were kept from pairing in the melts, and any percentage of N in the name is of the anions. The densities and neighbours are the potential's, at 300 K, over the 16 that stayed amorphous. The mean coordination counts the anions around a cation, which lie within 2.75 Å of Sc and 2.1 Å of Si. The neighbours are counted in the same way. The rest are means over small cells, which the potential quenched faster. r²SCAN in the DFT code relaxed the atoms without spin, in a cell whose volume the potential had set, and HSE06 was run on the result. A gap lies between a cell's highest filled and lowest empty levels at Γ, so tail and defect states count. The formation energy is from the elements' crystals and O₂ and N₂ molecules, with no correction. The quench is many orders of magnitude faster than any real melt's, and the glass has no hydrogen or pores, so a deposited film may be denser or lighter. This composition may crystallise or unmix when it is really melted.", "check_against_measurements": {"summary": "This method's density was compared with 56 measurements on bulk silicate, aluminate and oxynitride glasses, of which 23 were new after the potential's last refit. It was 4% low on average and 11% low at worst, in the only glass with Ta, and a change between two glasses was off by 3.7% (root mean square). Only one glass had Ti, and every one with nitrogen also had Mg, Sr, Sc, Y or La. The number density is the same quantity over the known mean mass, so it has the same errors. No deposited film was compared, and nor was any gap, formation energy or coordination number.", "properties": {"density": {"bar": "met", "least_change_taken_as_resolved": "8%"}, "number density": {"bar": "met", "least_change_taken_as_resolved": "8%"}}}, "density_g_per_cm3": {"mean": 2.3, "standard_error": 0.01}, "atoms_per_nm3": {"mean": 66.807, "standard_error": 0.288}, "mean_coordination": {"mean": 4.097, "standard_error": 0.007}, "formation_energy_ev_per_atom": {"mean": -2.978, "standard_error": 0.011}, "r2scan_gap_ev": {"mean": 4.843, "standard_error": 0.146}, "hse06_gap_ev": {"mean": 6.198, "standard_error": 0.138}, "each_glass_density_g_per_cm3": [2.244, 2.335, 2.235, 2.325, 2.277, 2.367, 2.27, 2.306, 2.34, 2.276, 2.33, 2.309, 2.356, 2.257, 2.255, 2.316], "neighbours": {"Sc": {"O": {"number": 4.891, "distance_angstrom": 2.117}}, "Si": {"O": {"number": 3.999, "distance_angstrom": 1.625}}}, "small_cells": {"asked": 6, "relaxed": 6, "with_hse06": 6, "whose_relaxation_ended_early": 0, "with_crystalline_order": 0}, "run_times": ["a learned potential's quench at 7 K/ps in LAMMPS, 4 melts to a run, 4 runs (398 to 400 atoms): 3,763 to 4,886 s each on 4 vCPUs (AMD EPYC).", "a learned potential's quench of 6 small cells in LAMMPS (80 atoms): 263 s on 4 vCPUs (AMD EPYC).", "r²SCAN relaxation, 6 runs (80 to 82 atoms): 25 to 117 s each on 16 vCPUs (AMD EPYC).", "r²SCAN single point, 6 runs (80 to 82 atoms): 6 to 13 s each on 16 vCPUs (AMD EPYC).", "HSE06 single point, 6 runs (80 to 82 atoms): 15 to 21 s each on 16 vCPUs (AMD EPYC)."]}